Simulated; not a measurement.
{"formula": "CoPd7", "space_group": "I4/mmm", "property": "orbital make-up of the electronic states", "method": {"name": "r²SCAN, with Löwdin's projections of the states", "program": "our DFT code", "known_error": "In our tests on 61 crystals, our DFT code and VASP agreed within 0.05 eV on a centre and 1 point on a share nine times in ten, but another choice of orbitals often changes a share by 10 to 60% of itself, and typically moves a centre by 0.1 eV, or by 0.3 for an early metal's d and 0.7 for a metal's p."}, "notes": ["Our DFT code projects the states on free atoms' orbitals, made orthogonal by Löwdin's method, and our own script averages over energy, so counts and shares are approximate.", "A shell's centre is the mean energy of the middle 80% of its filled states, over all its element's atoms, and its marks are the means around their 10% and 90% points. Its count includes its share of the bonds, so a formally empty shell has one too.", "Energies are from the Fermi level, and states are counted down to −12 eV. A shell may have gaps between its marks, so its centre is a mean and needn't be a level. Weight in a distant band can pull a mark far out, and the centre too.", "Densities of states are of both spins, and are converged to about 5%, except beside narrow peaks and in dips. Those at the Fermi level are averaged over about 0.1 eV, so beside a steep edge they take in its tail.", "The rest of the states lies in shells that aren't named, such as most elements' outer s, or in no orbital, as between the atoms. Most metals' empty p shells aren't projected on, so their neighbours' counts and shares take in part of that weight.", "The remaining notes are on the crystal's structure and ground state.", "r²SCAN puts the magnetic metals Cr, Fe and Co too low in energy beside many of their compounds, so one that has been made can seem unstable, most of all where that element is among its competing phases.", "r²SCAN can give a metal moments that are too large, or that the real one lacks, and can choose the wrong order."], "values": {"filled_shells": {"Co 3d": {"electrons_per_atom": 7.5, "centre_eV": -2.79, "lower_mark_eV": -4.8, "upper_mark_eV": -0.6}, "Pd 4d": {"electrons_per_atom": 9.3, "centre_eV": -2.64, "lower_mark_eV": -4.7, "upper_mark_eV": -0.6}}, "mean_states_per_eV_per_atom_in_ranges_from_the_fermi_level": {"−1.5 to 0 eV": 1.72, "−0.3 to 0 eV": 1.49, "0 to 0.3 eV": 0.78, "0 to 1.5 eV": 0.58}, "shares_at_the_fermi_level_percent": {"Pd 4d": 78, "Co 3d": 14, "the rest": 8}}, "structure": {"cell": {"a": 3.863, "c": 15.661}, "sites": [["Co", "2a", 0, 0, 0], ["Pd", "2b", 0, 0, 0.5], ["Pd", "4e", 0, 0, 0.2513], ["Pd", "8g", 0, 0.5, 0.121]], "relaxed_in": "r²SCAN", "starting_structure": "a calculated one from the Alexandria database"}, "ground_state": {"method": "r²SCAN", "program": "our DFT code", "energy_above_hull_meV_per_atom": 11, "magnetic_order": "ferromagnetic"}, "notes_on_the_results": {"notes": ["Within 1.5 eV of the Fermi level the density of states, per eV and atom and averaged over about 0.1 eV, is highest (1.86) at −0.75 eV. Within 1.5 eV of the Fermi level it is lowest (0.23) at the upper end of that range."]}, "run_times": {"this_property": ["Our DFT code, r²SCAN single point with density of states (8 atoms, 10×10×10 k-mesh, 18×18×18 k-mesh for the density of states, spin-polarised): 64 s on 16 vCPUs (AMD EPYC)."]}}